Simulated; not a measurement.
{"formula": "HfTi5In2", "space_group": "I4/mmm", "property": "magnetic ground state among collinear orders", "method": {"name": "r²SCAN", "program": "dft", "known_error": "On metals with no moment on V to Ni or in an f shell in our tests, it told rightly whether a magnet has a net moment or is an antiferromagnet in 4 of 7, gave moments to 7 of 18 that have no magnetic order, and made weak magnets' moments several times too large. Its competing phases and elements may have used any of our builds. Put on one zero, their energies agreed within 0.13 meV per atom in nine of ten, but about one magnetic run in fifty ended in another state."}, "notes": ["The moments are spins alone, and a site's is that within a sphere whose radius is about 0.4 of its atom's shortest bond.", "A label such as Ti1 counts that element's sites, in the structure's order.", "The values with spin–orbit coupling rest on a further run, with no atom moved and the spins started along c. All the others leave it out.", "r²SCAN can give a metal moments that are too large, or that the real one lacks, and can choose the wrong order."], "caution": "Some of these results are doubtful; see the notes after them.", "values": {"magnetic_order": "antiferromagnetic", "kind_of_order_is_decided_in_this_method": false, "net_moment_μB_per_formula_unit": 0.0, "site_moments_μB": {"Hf": [0.41, -0.41], "Ti1": [1.09, -1.09], "Ti2": [0.03, -0.03]}, "with_spin_orbit": {"sizes_of_spin_moments_μB": {"Hf": 0.42, "Ti": {"from": 0.02, "to": 1.09}}}, "without_it_on_the_same_k_points": {"sizes_of_spin_moments_μB": {"Hf": 0.42, "Ti": {"from": 0.01, "to": 1.09}}}, "list_of_orders": [{"order": "the ground state's order (spins opposed in all of the Hf–Ti1 pairs at 3.36 Å, none of the Ti1–Ti1 pairs at 4.75 Å and none of the Hf–Ti1 pairs at 6.69 Å)", "energy_meV_per_magnetic_atom": -3.5}, {"order": "spins opposed in all of the Hf–Ti1 pairs at 3.36 Å, none of the Ti1–Ti1 pairs at 4.75 Å and half of the Hf–Ti1 pairs at 6.69 Å", "energy_meV_per_magnetic_atom": -1.4}, {"order": "parallel spins", "energy_meV_per_magnetic_atom": 0}]}, "structure": {"cell": {"a": 4.771, "c": 13.3}, "sites": [["Hf", "2a", 0, 0, 0], ["Ti", "2b", 0, 0, 0.5], ["Ti", "8g", 0, 0.5, 0.1208], ["In", "4e", 0, 0, 0.2501]], "relaxed_in": "r²SCAN", "starting_structure": "a calculated one from the Alexandria database"}, "ground_state": {"method": "r²SCAN", "program": "dft", "energy_above_hull_meV_per_atom": 79}, "notes_on_the_results": {"notes": ["By their coarse meshes of k-points, the list's energies can be several meV off.", "The magnetic order is undecided, since the lowest states are too close to rank with confidence. One of them has a net moment of 0.7 μB per formula unit, and the values are for another. Spins are parallel out to 6.75 Å, and opposed in all of the Ti1–Ti1 pairs at 7.46 Å and in none at 9.54 Å. The spins form alternating (001) layers, 6.6 Å apart.", "This is the lowest state found from 17 collinear starts. The list's distances and energies, per magnetic atom, are from rougher runs with fewer k-points, on the structure relaxed from parallel spins. With the two compared states relaxed and with the full k-points, this state lies 3.7 meV per magnetic atom below parallel spins. The list leaves out further states, from +67 up. The atoms that count as magnetic here are 1/5 of the Ti."]}}